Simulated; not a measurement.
{"formula": "Ni2PdF6", "space_group": "P-31m", "property": "band gap and magnetic moments under pressure", "method": {"name": "r²SCAN+U (U = 2.4 eV on Ni), from cells of slightly less and more volume with the shape and atoms relaxed, at 0 K", "program": "dft", "known_error": "In our tests of r²SCAN on nine mostly stiff crystals without moments, the gap's dE/d ln V was on average 1.0 eV from the measured one and its dE/dP 7 meV per GPa, though a soft crystal's error per GPa can be many times that, and those tests say nothing of a magnet's slopes."}, "notes": ["The remaining notes are on the crystal's structure and ground state.", "r²SCAN+U can choose the wrong magnetic order, or give one to a crystal that really has none."], "caution": "Some of these results are doubtful; see the notes after them.", "values": {"gap_slope_with_pressure_meV_per_GPa": -2.7, "gap_slope_with_log_volume_eV": 0.28, "least_direct_gap_slope_with_log_volume_eV": -2.0, "log_moment_slope_with_log_volume": 0.04, "hydrostatic_bulk_modulus_GPa": 102}, "structure": {"cell": {"a": 5.176, "c": 4.636}, "sites": [["Ni", "2c", "1/3", "2/3", 0], ["Pd", "1b", 0, 0, 0.5], ["F", "6k", 0.3481, 0, 0.2317]], "relaxed_in": "r²SCAN+U (U = 2.4 eV on Ni)", "starting_structure": "a calculated one from the Alexandria database"}, "ground_state": {"method": "r²SCAN+U", "program": "dft", "energy_above_hull_meV_per_atom": 14, "band_gap_eV": 2.17, "magnetic_order": "ferrimagnetic"}, "notes_on_the_results": {"notes": ["With 2% less and more volume (steps of 0.02 in ln V), and the shape and atoms relaxed, in the same magnetic order, the pressure changes by +2.11 and −1.96 GPa, which is a bulk modulus of 102 GPa. Each 1% of volume changes a by 0.17% and c by 0.66%.", "The r²SCAN+U gap changes by −7 meV when squeezed and by +4 meV when stretched, so dE/d ln V is 0.28 eV and dE/dP is −2.7 meV per GPa.", "The least direct gap changes by +39 meV when squeezed and by −41 meV when stretched, so its dE/d ln V is −2.00 eV and its dE/dP is 19.7 meV per GPa.", "The integral of the spin density's size, which is 0.62 μB per atom, changes by −0.08% when squeezed and by +0.08% when stretched, so d ln m/d ln V is 0.04. The net moment doesn't change.", "A slope of under 1 eV in the volume is within the method's error, so even its sign is unsure.", "The remaining notes are on the crystal's structure and ground state.", "The crystal has moments on Pd, which has no U, and in our tests on such compounds the gap in r²SCAN+U was typically a third of HSE06's."]}, "run_times": {"this_property": ["r²SCAN+U relaxation in a fixed cell, 5 runs (9 atoms, 392 k-points, spin-polarised): from 7 s (1 step) to 13 s (4 steps) on 16 vCPUs (AMD EPYC), summing to 46 s.", "r²SCAN+U single point with band energies, 3 runs (9 atoms, 392 k-points, spin-polarised): from 16 s to 17 s (both of those: bands at 51 k-points) on 4 vCPUs (AMD EPYC), summing to 49 s.", "Together these used 16 vCPU-minutes."]}}